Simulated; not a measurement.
{"formula": "SrMnF6", "space_group": "R-3", "property": "surface energy and band edges", "of": {"face": "(0 0 0 1)", "termination": "half a plane of Sr, with 3 F at 1.39 Å beneath it as cut"}, "method": {"name": "r²SCAN+U (U = 1.7 eV on Mn) on a slab, with HSE06 for the band edges that are marked so", "program": "dft", "known_error": "Magnets with a gap are untested, and on ten faces of other crystals ionisation energies were on average 0.8 eV too low in r²SCAN and 0.4 eV off in HSE06, and up to 1.7 and 1.1 too low. No slab in those tests had a U."}, "notes": ["The slab was started in the crystal's magnetic order, and no other was tried at the face.", "The band edges are the crystal's own, and leave out the face's states in the gap.", "The moments are sizes, for each element's outermost atoms, however deep those lie. Each is within a sphere whose radius is about 0.4 of its atom's shortest bond, so a change in that bond at the face changes the value by that alone.", "The cut leaves half of one plane on each side, and a face that ends in a whole plane can have very different values.", "The cut breaks 12.6 Sr–F (2.45 Å) bonds per nm², for the two new faces together.", "With a U, the d or f electrons at a face may have several states, and no other was sought.", "The slab is bare and stoichiometric. A learned potential (PET-OMat) chose its cut and starting positions, from which r²SCAN+U relaxed it, with its middle held. A reconstruction may have been missed.", "The remaining notes are on the crystal's structure and ground state.", "In our tests on five chlorides and bromides, the gap in r²SCAN with a U was up to 1.5 eV too narrow. We have tested no fluoride, whose gap may be several eV too narrow.", "r²SCAN+U can choose the wrong magnetic order, or give one to a crystal that really has none."], "caution": "Some of these results are doubtful; see the notes after them.", "values": {"surface_energy_J_per_m2": 0.48, "ionisation_energy_eV": 8.96, "electron_affinity_eV": 5.02, "ionisation_energy_hse06_eV": 10.2, "electron_affinity_hse06_eV": 4.62, "gap_at_face_eV": 3.22, "filled_surface_states_above_valence_top_eV": 0.57, "empty_surface_states_below_conduction_bottom_eV": 0.15, "tensile_surface_stress_averaged_over_directions_N_per_m": -0.2, "outer_atoms_move_out_from_slab_middle_A": {"Sr": -1.61}, "moment_within_spheres_of_topmost_atoms_μB": {"Mn": 2.41}, "their_moment_within_spheres_in_the_crystal_μB": {"Mn": 2.5}}, "structure": {"cell": {"a": 5.235, "c": 14.668}, "sites": [["Sr", "3a", 0, 0, 0], ["Mn", "3b", 0, 0, 0.5], ["F", "18f", -0.0306, 0.2644, 0.5718]], "relaxed_in": "r²SCAN+U (U = 1.7 eV on Mn)", "starting_structure": "a calculated one, made by putting other elements into a structure from the Materials Project or the Crystallography Open Database and relaxing it with the learned potential PET-OMat", "slab": {"atoms": 80, "thickness_A": 24.4, "surface_cell": {"a": 5.24, "b": 9.07, "gamma": 90.0}}}, "ground_state": {"method": "r²SCAN+U", "program": "dft", "energy_above_hull_meV_per_atom": 30, "magnetic_order": "ferromagnetic", "kind_of_order_is_decided_in_this_method": false}, "notes_on_the_results": {"notes": ["Relaxing moves Sr atoms by up to 1.7 Å, so the values are of a face that has rearranged, and may no longer end as it was cut.", "The surface energy isn't converged with thickness, or else the two slabs' spins or orbitals are in different states: a thinner slab gives 0.55 J/m².", "The surface stress isn't converged with thickness: a thinner slab gives -0.5 N/m.", "The remaining notes are on the crystal's structure and ground state.", "The crystal lies 30 meV per atom above another structure of this formula, one built by analogy with a form of SrCrF₆, in space group R-3m.", "The magnetic order is undecided, since the lowest states are too close to rank with confidence.", "The gap depends on the order: in r²SCAN+U and on the same k-points, another state, with opposed spins and no net moment, has a gap that is 0.10 eV wider."]}, "run_times": {"this_property": ["The learned potential PET-OMat, first guess at the structure, which DFT may not use (8 atoms): 10 s on 4 vCPUs (Intel Xeon).", "The learned potential PET-OMat, screening and relaxations of candidate slabs, 3 runs (at most 96 atoms): from 2.4 min (1 face) to 8.8 min (15 faces) on 16 vCPUs (AMD EPYC), summing to 14 min.", "r²SCAN+U relaxation in a fixed cell (24 atoms, 12 k-points, spin-polarised, cell with vacuum, 8 steps): 2.0 min on 4 vCPUs (Intel Xeon Platinum 8259CL).", "r²SCAN+U single point, 2 runs (spin-polarised): 15 s (8 atoms, 112 k-points) and 70 s (24 atoms, 16 k-points, cell with vacuum) on 4 vCPUs (Intel Xeon 6975P-C).", "r²SCAN+U relaxation in a fixed cell, 3 runs (spin-polarised, cell with vacuum): from 2.2 min (48 atoms, 8 k-points, 9 steps) to 7.0 min (80 atoms, 8 k-points, 10 steps) on 16 vCPUs (Intel Xeon), summing to 12 min.", "r²SCAN+U single point, 6 runs (spin-polarised): from 11 s (16 atoms, 60 k-points) to 86 s (80 atoms, 12 k-points, cell with vacuum) on 16 vCPUs (Intel Xeon), summing to 4.6 min.", "r²SCAN+U single point with band energies (80 atoms, 12 k-points, bands at 22 k-points, spin-polarised, cell with vacuum): 5.0 min on 16 vCPUs (Intel Xeon).", "r²SCAN+U single point with band energies, 2 runs (8 atoms, bands at 1 k-point, spin-polarised): 4 s (50 k-points) and 5 s (4×4×4 k-mesh) on 4 vCPUs (Intel Xeon).", "HSE06 single point with band energies (8 atoms, 50 k-points, bands at 2 k-points, spin-polarised): 10 s on 16 vCPUs (AMD EPYC).", "HSE06 single point (48 atoms, 6 k-points, spin-polarised, cell with vacuum): 4.0 min on 16 vCPUs (Intel Xeon).", "Together these used 11 vCPU-hours.", "These runs were for 3 cuts of its faces together."]}}